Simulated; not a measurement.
{"formula": "MgNi3P2", "space_group": "C2/m", "property": "electric field gradients and quadrupole couplings", "method": {"name": "r²SCAN", "program": "our DFT code", "known_error": "In our tests on 74 crystals, 83 quadrupole couplings of various elements lay typically 10% from the measured ones, and within 25% four times in five, though small ones can be far off."}, "notes": ["The gradients are for atoms at rest. Vzz is the tensor's principal value of largest size. A coupling is the size of eQVzz/h, for the isotope's tabulated quadrupole moment Q (Stone, IAEA, INDC(NDS)-0833, 2021). A site's number counts its element's sites in the structure's order."], "caution": "Some of these results are doubtful; see the notes after them.", "values": {"sites": {"Mg1": {"Vzz_1e21_V_per_m2": 1.38, "asymmetry": 0.92, "Vzz_axis": "at 76° to its shortest bond (to Ni)", "isotope": "25Mg", "quadrupole_coupling_size_MHz": 6.65, "highest_NQR_line_MHz": 1.78}, "Mg2": {"Vzz_1e21_V_per_m2": 0.63, "asymmetry": 0.56, "Vzz_axis": "at 84° to its shortest bond (to P)", "isotope": "25Mg", "quadrupole_coupling_size_MHz": 3.01, "highest_NQR_line_MHz": 0.856}, "Ni1": {"Vzz_1e21_V_per_m2": -4.2, "asymmetry": 0.67, "isotope": "61Ni", "quadrupole_coupling_size_MHz": 16.4, "highest_NQR_line_MHz": 8.81}, "Ni2": {"Vzz_1e21_V_per_m2": -3.06, "asymmetry": 0.02, "isotope": "61Ni", "quadrupole_coupling_size_MHz": 12.0, "highest_NQR_line_MHz": 5.99}, "Ni3": {"Vzz_1e21_V_per_m2": 1.12, "asymmetry": 0.51, "isotope": "61Ni", "quadrupole_coupling_size_MHz": 4.39, "highest_NQR_line_MHz": 2.29}, "Ni4": {"Vzz_1e21_V_per_m2": 3.75, "asymmetry": 0.62, "isotope": "61Ni", "quadrupole_coupling_size_MHz": 14.7, "highest_NQR_line_MHz": 7.79}, "Ni5": {"Vzz_1e21_V_per_m2": -3.05, "asymmetry": 0.04, "isotope": "61Ni", "quadrupole_coupling_size_MHz": 11.9, "highest_NQR_line_MHz": 5.97}, "P1": {"Vzz_1e21_V_per_m2": -2.99, "asymmetry": 0.8}, "P2": {"Vzz_1e21_V_per_m2": -2.64, "asymmetry": 0.01}, "P3": {"Vzz_1e21_V_per_m2": 3.35, "asymmetry": 0.23}}}, "structure": {"cell": {"a": 14.781, "b": 3.536, "c": 8.975, "beta": 107.04}, "sites": [["Mg", "2a", 0, 0, 0], ["Mg", "4i", 0.1529, 0, 0.6971], ["Ni", "2d", 0, 0.5, 0.5], ["Ni", "4i", 0.0434, 0, 0.3249], ["Ni", "4i", 0.2223, 0, 0.3884], ["Ni", "4i", 0.3191, 0, 0.035], ["Ni", "4i", 0.3815, 0, 0.8042], ["P", "4i", 0.1993, 0, 0.135], ["P", "4i", 0.3624, 0, 0.5463], ["P", "4i", 0.4593, 0, 0.2164]], "relaxed_in": "r²SCAN", "starting_structure": "a calculated one from the Alexandria database"}, "ground_state": {"method": "r²SCAN", "program": "our DFT code", "energy_above_hull_meV_per_atom": 0, "magnetic_order": "none"}, "notes_on_the_results": {"notes": ["The gradient at Ni1, Ni2, Ni3, Ni4 and Ni5 is less sure than the known error says. In our repeats of gradients over 0.3 × 10²¹ V/m² that passed our other checks, our DFT code's and VASP's sizes differed by over a quarter at 17 of 48 sites of Ni and 12 of 44 of Ir, against 4% of all others.", "At Ni1, Ni2, Ni3, Ni4, Ni5, P1, P2 and P3, a coarser mesh of k-points may change the gradient by up to a quarter, or by 0.04 × 10²¹ V/m² where it is small.", "Where the asymmetry is near 1, Vzz's sign and axis say little."]}, "run_times": {"this_property": ["Our DFT code, r²SCAN single point with electric field gradients, 2 runs (18 atoms): 35 s (480 k-points) and 75 s (972 k-points) on 16 vCPUs."]}}